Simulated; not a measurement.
{"formula": "Sr2Pt3AuSb4", "space_group": "P-4m2", "property": "plasma frequency and Fermi velocity", "method": {"name": "r²SCAN", "program": "The DFT code and BoltzTraP2 26.3.1", "known_error": "In our tests on 28 metals, its plasma frequencies missed the measured ones by 13% in the median and were mostly too high, most of all in the magnets Fe and FeSn, at 1.7 and 2.6 times the measured."}, "notes": ["BoltzTraP2 interpolated the bands from 1365 irreducible k-points. The sums over the Fermi surface are at 300 K, without spin–orbit coupling. The plasma frequency is Drude's, unscreened. All electrons are taken to have one mean free path λ, which isn't calculated. Correlations that make electrons heavier are left out."], "values": {"plasma_frequency_eV": 4.09, "rms_fermi_velocity_1e5_m_per_s": 6.62, "resistivity_times_mean_free_path_1e-16_ohm_m2": 21.3, "lowest_plasma_frequency_eV": 3.23, "highest_plasma_frequency_eV": 4.46, "resistivity_times_mean_free_path_along_best_axis_1e-16_ohm_m2": 18.3, "resistivity_times_mean_free_path_along_worst_axis_1e-16_ohm_m2": 31.8}, "structure": {"cell": {"a": 4.716, "c": 10.734}, "sites": [["Sr", "2g", 0, 0.5, 0.2417], ["Pt", "1a", 0, 0, 0], ["Pt", "2g", 0, 0.5, 0.621], ["Au", "1b", 0.5, 0.5, 0], ["Sb", "1c", 0.5, 0.5, 0.5], ["Sb", "1d", 0, 0, 0.5], ["Sb", "2g", 0, 0.5, 0.8662]], "relaxed_in": "r²SCAN", "starting_structure": "a calculated one from the Alexandria database"}, "ground_state": {"method": "r²SCAN", "program": "dft", "energy_above_hull_meV_per_atom": 37, "magnetic_order": "none"}, "notes_on_the_results": {"notes": ["The plasma frequency is 4.46 eV in the ab plane and 3.23 along c, with a root mean square of 4.09. On their own k-mesh, these sums have 0.35 states per eV and atom at the Fermi level.", "The resistivity times λ is 18.3 × 10⁻¹⁶ Ω m² in the ab plane and 31.8 along c, with a harmonic mean of 21.3."]}, "run_times": {"this_property": ["r²SCAN single point with band energies (10 atoms, 196 k-points, bands at 40 k-points): 35 s on 4 vCPUs (AMD EPYC).", "r²SCAN single point with band energies, 8 runs (10 atoms, 196 k-points): from 16 s (bands at 98 k-points) to 60 s (bands at 320 k-points) on 16 vCPUs, summing to 5.2 min.", "BoltzTraP2, band interpolation and Boltzmann transport, 5 runs (10 atoms, 5 bands): from 5 s (40 irreducible k-points) to 18 s (1,365 irreducible k-points) on 4 vCPUs (AMD EPYC), summing to 43 s.", "Together these used 88 vCPU-minutes."]}}